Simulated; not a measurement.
{"material": "amorphous Ga₉Se₈₁Te₁₀", "family": "selector and phase-change alloys", "design": {"base": "Se", "second": "Ga", "second_percent": 9, "third": "Te", "third_percent": 10, "fourth": null, "fourth_percent": 0}, "nominal_atomic_percent": {"Ga": 9.0, "Se": 81.0, "Te": 10.0}, "method": "One cell of this glass. A learned potential (a NEP) made a melt of about 100 atoms at 1400 K. The DFT code then cooled it on r²SCAN+rVV10's own forces, from 1200 to 300 K at 14 K/ps under 0.3 GPa, at Γ, with large-core PAW datasets, a cutoff of 300 eV, a smearing of 0.15 eV, steps of 10 fs and a loose convergence of the electrons. It then relaxed the atoms and the volume at 0 K, with its usual datasets. One cell's values scatter about the glass's. The load was chosen to bring six trial glasses near their measured densities when a learned potential cooled them. So fast a quench leaves more disorder than a real glass has, and the composition may really crystallise or unmix. The DFT code calculated the cells in r²SCAN+rVV10 at Γ, without spin. A cell counts as relaxed if no force is over 0.15 eV/Å. A learned potential proposes how the ions follow a strain or a field, and directions in which it slides are pinned. That can leave one cell's modulus a fifth too high. The moduli are Voigt's averages, an upper bound. Neighbours are counted within 0.4 Å of the sum of their covalent radii but not across four-membered rings, and their means are over the atoms. The mean bond length averages each kind of bond's median. The formation energy is from the elements' crystals, in the same build and at the same cutoff but on their own k-meshes, with no correction. The electrons' responses are plain r²SCAN's. ε∞ and the Born charges are by perturbation theory, on a shifted 2×2×2 mesh. The spectrum is the DFT code's, of independent electrons on a 2×2×2 mesh, with the empty bands raised by HSE06's shift. Tauc's line is fitted where α is 100,000 to 400,000 per cm. The index is at 1550 nm, from that spectrum alone. The index leaves out the defects' absorption, below the Tauc gap or under 0.25 eV in r²SCAN. From that cut up to the foot of the range of Tauc's fit, or to 0.2 eV above the cut if that is higher, ε₂ is capped by a curve of Tauc's form, (1 − cut/E)², which is scaled to meet the spectrum there, so that ε₂ falls to zero with no step. That shape is a choice. The cut, and the share of ε₂ that the cap keeps, are the whole glass's. A nearly gapless cell's index can be a fifth from the others'. In plain r²SCAN this cell's gap is 0.29 eV at Γ, but 0.05 eV on the spectrum's mesh, so a gap at Γ overstates its band gap.", "check_against_measurements": "None of these values has been checked against measurements.", "atoms_in_the_cell": {"Ga": 10, "Se": 82, "Te": 10}, "density_g_per_cm3": 4.503, "youngs_modulus_gpa": null, "mean_coordination": 2.294, "mean_bond_length_angstrom": 2.427, "formation_energy_ev_per_atom": -0.061, "refractive_index": 2.941, "tauc_gap_ev": null, "bulk_modulus_gpa": null, "shear_modulus_gpa": null, "hse06_gap_between_levels_at_gamma_ev": 0.405, "failures": ["It gave no response to a field. Its gap in r²SCAN is under 0.25 eV, at Γ or on a 2×2×2 mesh, which is too narrow for a response to a field."], "structure_relaxed_by_dft": {"cubic_cell_side_angstrom": 14.605, "positions_angstrom": {"Ga": [[8.649, 9.994, 11.343], [10.902, 9.226, 9.415], [0.937, 14.206, 6.02], [3.656, 12.166, 8.22], [6.696, 11.921, 13.736], [7.728, 9.414, 1.101], [7.568, 6.926, 9.041], [5.359, 12.251, 5.331], [0.866, 7.465, 12.279], [2.81, 4.498, 0.072]], "Se": [[4.527, 9.905, 8.668], [11.613, 4.27, 2.856], [4.725, 4.548, 1.476], [0.027, 13.873, 11.441], [12.649, 12.128, 14.286], [11.297, 10.664, 4.473], [4.921, 13.446, 14.383], [12.435, 9.09, 7.625], [12.128, 4.264, 11.418], [10.813, 11.26, 10.939], [12.349, 6.22, 3.943], [8.34, 2.643, 1.011], [8.53, 9.211, 8.998], [5.542, 2.685, 6.424], [2.784, 0.989, 5.366], [12.147, 14.419, 14.169], [0.056, 6.259, 10.431], [4.88, 1.855, 10.154], [2.178, 1.102, 8.749], [6.725, 11.288, 11.475], [13.847, 14.147, 4.286], [2.526, 8.807, 9.111], [14.183, 8.424, 14.074], [4.979, 5.94, 6.447], [3.273, 11.004, 4.749], [8.685, 11.427, 0.29], [6.521, 2.525, 4.257], [7.215, 10.766, 5.823], [4.064, 8.076, 5.849], [10.454, 12.455, 7.128], [7.269, 6.416, 6.686], [11.144, 9.101, 1.176], [3.554, 12.492, 10.598], [4.84, 13.802, 7.023], [7.461, 2.872, 7.717], [0.392, 11.878, 14.349], [12.634, 9.503, 2.945], [12.325, 5.561, 7.68], [1.688, 4.563, 10.582], [7.751, 6.164, 13.679], [0.565, 6.189, 6.697], [11.443, 7.651, 11.192], [3.239, 2.916, 12.952], [1.582, 0.473, 1.217], [1.782, 9.632, 11.284], [0.044, 6.168, 4.377], [1.444, 2.733, 4.448], [8.946, 0.448, 1.658], [14.329, 12.345, 9.697], [9.799, 3.501, 4.148], [14.575, 0.476, 8.049], [9.904, 8.453, 12.75], [11.875, 0.727, 10.573], [14.124, 10.311, 10.874], [13.94, 4.582, 14.069], [5.509, 0.763, 3.11], [5.647, 10.089, 2.302], [8.614, 12.717, 5.716], [12.817, 6.541, 0.074], [6.392, 8.067, 14.029], [13.127, 3.217, 7.46], [9.169, 5.33, 9.932], [3.208, 5.153, 8.833], [7.196, 2.202, 13.608], [0.98, 11.243, 1.899], [10.591, 1.528, 5.118], [13.491, 2.375, 11.347], [7.825, 0.616, 8.266], [10.036, 5.35, 7.685], [10.778, 8.921, 5.939], [1.964, 4.25, 7.049], [9.324, 7.895, 2.075], [5.642, 6.983, 10.475], [6.463, 13.256, 3.43], [6.596, 0.377, 10.366], [10.515, 3.353, 12.937], [2.907, 6.599, 13.313], [11.282, 0.423, 1.678], [11.176, 2.003, 7.371], [4.695, 10.793, 0.277], [2.965, 7.367, 3.905], [0.789, 4.303, 1.326]], "Te": [[1.575, 11.651, 6.573], [2.458, 13.269, 2.677], [6.325, 4.995, 11.887], [9.618, 1.877, 11.072], [14.383, 1.556, 2.889], [2.585, 0.134, 11.084], [2.358, 8.075, 0.796], [4.81, 7.135, 1.995], [4.78, 1.635, 14.548], [9.76, 13.165, 9.507]]}}, "notes_on_the_results": {"why_null": "Values of tauc_gap_ev that aren't known to be sound are left out. Values of youngs_modulus_gpa, bulk_modulus_gpa and shear_modulus_gpa that aren't known to be sound are left out."}, "run_times": ["melt and quench on a learned NEP in LAMMPS, and an anneal on PET-MAD-S 1.6, of which only 4 hot melts are used here, 6 runs (97 to 103 atoms): 671 to 1,353 s each on 4 vCPUs (AMD EPYC, Intel Xeon).", "r²SCAN+rVV10 dynamics in the DFT code, for one of a quench's four stages, 16 runs (97 to 103 atoms): 189 to 286 s each on one H100.", "r²SCAN+rVV10 relaxation, 4 runs (97 to 103 atoms): 140 to 218 s each on 8 vCPUs (AMD EPYC).", "r²SCAN optical spectrum and HSE06 levels in the DFT code, 4 runs (97 to 103 atoms): 176 to 478 s each on 16 vCPUs (AMD EPYC).", "r²SCAN+rVV10 elastic constants in the DFT code, with the ions' moves proposed by the learned potential PET-MAD-S 1.6, 4 runs (97 to 103 atoms): 183 to 372 s each on 16 vCPUs (AMD EPYC, Intel Xeon).", "r²SCAN response to a field in the DFT code (97 atoms): 37 s on one H100.", "r²SCAN+rVV10 force constants in the DFT code, along moves proposed by the learned potential PET-MAD-S 1.6 (97 atoms): 386 s on 16 vCPUs (Intel Xeon)."]}